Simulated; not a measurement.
{"formula": "GeSb4S7", "space_group": "P-3m1", "property": "relaxed structure and formation energy", "method": {"name": "r²SCAN+rVV10", "program": "our DFT code", "known_error": "On layered crystals in our tests, it missed measured formation enthalpies by 0.08 eV per atom and volumes by 1.9% on average. Its competing phases and elements may have used any of our builds. Put on one zero, their energies agreed within 0.13 meV per atom in nine of ten, but about one magnetic run in fifty ended in another state."}, "notes": ["A learned potential took the relaxation's first steps, and DFT finished it. No distortion of lower symmetry was looked for, except any that an order of spins or orbitals brings, so the crystal may be unstable against one.", "The values with spin–orbit coupling rest on a further run, with no atom moved. All the others leave it out. In our tests on six compounds, our DFT code and VASP differed by 0.01 eV per atom on average in the coupling's effect on the formation energy.", "The hull is built from a list of measured and predicted phases of these elements, in the same method. Most of those were relaxed by a learned potential and then loosely by DFT, which in a few left the potential's cell as it was.", "A label such as Sb1 counts that element's sites, in the structure's order.", "Without spin–orbit coupling, a narrow gap in r²SCAN+rVV10 of a compound of Sb, Te, Hg or Tl can be too wide as well as too narrow."], "caution": "Some of these results are doubtful; see the notes after them.", "structure": {"cell": {"a": 3.877, "c": 21.718}, "sites": [["Ge", "1a", 0, 0, 0], ["Sb", "2d", "1/3", "2/3", 0.1544], ["Sb", "2d", "1/3", "2/3", 0.4164], ["S", "1b", 0, 0, 0.5], ["S", "2c", 0, 0, 0.22], ["S", "2d", "1/3", "2/3", 0.6496], ["S", "2d", "1/3", "2/3", 0.9299]], "relaxed_in": "r²SCAN+rVV10", "before_relaxation": {"source": "a calculated one from the Open Quantum Materials Database", "space_group": "P-3m1", "cell": {"a": 3.909, "c": 22.232}, "sites": [["Ge", "1a", 0, 0, 0], ["Sb", "2d", "1/3", "2/3", 0.1529], ["Sb", "2d", "1/3", "2/3", 0.4182], ["S", "1b", 0, 0, 0.5], ["S", "2c", 0, 0, 0.2172], ["S", "2d", "1/3", "2/3", 0.6465], ["S", "2d", "1/3", "2/3", 0.9302]]}}, "values": {"formation_energy_eV_per_atom": -0.234, "energy_above_hull_meV_per_atom": 87, "cohesive_energy_eV_per_atom": 3.3, "band_gap_eV": 0.57, "gap_is_direct": true, "least_direct_gap_eV": 0.57, "density_g_per_cm3": 4.61, "volume_Å3_per_atom": 23.56, "magnetic_order": "none", "formation_energy_with_spin_orbit_eV_per_atom": -0.224, "band_gap_with_spin_orbit_eV": 0.49, "least_direct_gap_with_spin_orbit_eV": 0.49, "dimensions_of_bonding": 2, "is_polar": false, "nearest_neighbours_Å": {"Sb–S": 2.65, "Ge–S": 2.71}, "neighbours": {"Ge": "6 S at 2.71 Å [GeS₆ octahedron]", "Sb1 and Sb2": "6 S at 2.65 to 2.89 Å [SbS₆ octahedron, angles 84 to 94°]", "S1": "6 Sb at 2.88 Å", "S2 and S3": "3 Sb at 2.65 to 2.66 Å", "S4": "3 Ge at 2.71 Å and 3 Sb at 2.89 Å"}, "shortest_distances_of_other_pairs_Å": {"Ge–Ge": 3.88, "Sb–Sb": 3.88}, "lowest_mixture_of_other_formulas": [{"formula": "Sb2S3", "space_group": "Pnma", "share_of_atoms": 0.694, "formation_energy_eV_per_atom": -0.319, "structure_is_from": "the Materials Project"}, {"formula": "GeS2", "space_group": "I-42d", "share_of_atoms": 0.25, "formation_energy_eV_per_atom": -0.399, "structure_is_from": "the Materials Project"}, {"formula": "Sb", "share_of_atoms": 0.056}], "energy_above_that_mixture_meV_per_atom": 87}, "notes_on_the_results": {"notes": ["With a gap as narrow as this crystal's, r²SCAN+rVV10 can put the wrong valley lowest, as it does in Ge.", "Through its 6 S, Ge shares edges with 6 Ge and 6 Sb, and corners with 6 Sb. Through its 6 S, Sb1 shares edges with 3 Ge and 6 Sb, and corners with 3 Ge. Through its 6 S, Sb2 shares edges with 9 Sb, and corners with 3 Sb (Sb–S–Sb 180°).", "The strongest bonds, judged by their lengths, form layers, and the shortest contact between those is S–S at 3.61 Å.", "The formation energy is relative to diamond Ge, rhombohedral Sb and orthorhombic S₈.", "Another structure of this formula, one built by analogy with a form of SnSb₄S₇, in space group P2_1/m, whose strongest bonds, judged by their lengths, form chains, lies 62 meV per atom below the crystal. That structure has a formation energy of −0.296 eV per atom and 24.3 Å³ per atom, and is listed with 24 atoms in its primitive cell. On its own mesh of k-points, that structure's gap is 1.3 eV in r²SCAN+rVV10.", "The relaxed crystal is itself among the listed phases, one built by analogy with a form of GeSb₄Te₇.", "No moments survive from a start with parallel spins.", "The band gap is direct, at A."]}, "run_times": {"relaxation_and_ground_state": ["The learned potential PET-MAD, first guess at the structure, which DFT may not use (12 atoms): 14 s on 4 vCPUs (Intel Xeon).", "Our DFT code, r²SCAN+rVV10 single point, 2 runs (12 atoms): 10 s (98 k-points) and 14 s (36 k-points, spin-polarised) on 4 vCPUs.", "Our DFT code, r²SCAN+rVV10 relaxation, 2 runs (12 atoms): 9 s (200 k-points, 2 steps) and 32 s (144 k-points, 7 steps) on 4 vCPUs (Intel Xeon 6975P-C).", "Our DFT code, r²SCAN+rVV10 single point with band energies (12 atoms, 144 k-points, bands at 60 k-points): 9 s on 16 vCPUs (AMD EPYC).", "Our DFT code, r²SCAN+rVV10 single point with band energies (12 atoms, 144 k-points, bands at 3 k-points): 11 s on 4 vCPUs (AMD EPYC).", "Our DFT code, r²SCAN+rVV10+SOC single point with band energies (12 atoms, 98 k-points, bands at 8 k-points): 11 s on 16 vCPUs (AMD EPYC).", "Together these used 11 vCPU-minutes."]}}